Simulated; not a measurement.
{"formula": "GeTe", "space_group": "R3m", "property": "the elastic constants, and the bulk, shear and Young's moduli", "method": {"name": "small strains, starting from the crystal as relaxed in SCAN", "program": "VASP 6.6.1", "run_in": "SCAN", "as_run": ["VASP strained the relaxed crystal, in SCAN."], "by_quantity": ["bulk modulus: SCAN, Hill's mean"], "in_general": "The cell is strained slightly along each independent direction, its atoms are relaxed, and the elastic constants are read from the stresses, in the ground state's own method and magnetic order. The moduli are Hill's means for a dense polycrystal at 0 K. They say how a perfect crystal gives at first, and nothing of when it yields or breaks. Our DFT code, VASP or ABINIT gives the forces and stresses, and our own scripts fit the constants to them. Outside our DFT code they also relax the atoms, and they correct VASP's stress for its cutoff."}, "notes": ["VASP strained the relaxed crystal, in SCAN."], "structure": {"cell": {"a": 4.18, "c": 10.534}, "sites": [["Ge", "3a", 0, 0, 0], ["Te", "3a", 0, 0, 0.4751]], "relaxed_in": "SCAN", "starting_structure": "a calculated one from the Materials Project"}, "values": {"bulk_modulus_in_GPa": 41, "shear_modulus_in_GPa": 32, "Young's_modulus_in_GPa": 75}, "notes_on_the_results": {"notes": ["Elastic constants in GPa (atoms relaxed under strains of about 1%, x along a and y in the plane of a and b): C₁₁ = 104, C₁₂ = 16.9, C₁₃ = 22.1, C₃₃ = 51.4, C₄₄ = 36.0, C₁₄ = −20.2.", "A polycrystal, by Hill's mean: bulk modulus 40.6 GPa, shear modulus 31.7 GPa, Young's modulus 75.4 GPa, Poisson's ratio 0.19."]}, "run_times": {"this_calculation": ["The learned potential PET-OMat, finite-difference Hessian to precondition DFT's relaxation, 5 runs (2 atoms): 9 to 13 s each on 4 vCPUs (AMD EPYC), summing to 54 s.", "VASP, SCAN relaxation in a fixed cell for the elastic constants, 5 runs (2 atoms, 1,024 k-points): from 3.1 min (2 steps) to 5.4 min (4 steps) on 16 vCPUs (AMD EPYC), summing to 21 min.", "VASP, SCAN single point for the elastic constants (2 atoms, 1,024 k-points): 98 s on 4 vCPUs (Intel Xeon).", "Together these used 5.7 vCPU-hours."]}}